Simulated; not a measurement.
{"formula": "FrGdCdTe3", "space_group": "Cmcm", "property": "orbital make-up of the electronic states", "method": {"name": "r²SCAN+rVV10, with Löwdin's projections of the states", "program": "our DFT code", "known_error": "In our tests on 61 crystals, our DFT code and VASP agreed within 0.05 eV on a centre and 1 point on a share nine times in ten, but another choice of orbitals often changes a share by 10 to 60% of itself, and typically moves a centre by 0.1 eV, or by 0.3 for an early metal's d and 0.7 for a metal's p."}, "notes": ["Our DFT code projects the states on free atoms' orbitals, made orthogonal by Löwdin's method, and our own script averages over energy, so counts and shares are approximate.", "A shell's centre is the mean energy of the middle 80% of its filled states, over all its element's atoms, and its marks are the means around their 10% and 90% points. Its count includes its share of the bonds, so a formally empty shell has one too.", "In our tests against measurement (in arXiv:1505.05245 and arXiv:2007.11150), r²SCAN put the d states of Zn and Cd 1.6 to 3.2 eV too high.", "r²SCAN puts Gd's filled 4f states about 3 eV too high, and its empty ones too low.", "Energies are from the valence-band top, and states are counted down to −12 eV, or −17 for Gd 5d, Cd 4d, Te 5s and Te 5p. A shell may have gaps between its marks, so its centre is a mean and needn't be a level. Weight in a distant band can pull a mark far out, and the centre too.", "The shares of the highest filled and the lowest empty state are means over any states that are degenerate with them. Those within 0.3 eV can differ, since a flatter band nearby can outweigh that state.", "The rest of the states lies in shells that aren't named, such as most elements' outer s, or in no orbital, as between the atoms. Most metals' empty p shells aren't projected on, so their neighbours' counts and shares take in part of that weight.", "The d shell of Gd is wide enough to take in part of the neighbours' states, so its weight in the filled states can be too high.", "These states are calculated without spin–orbit coupling, which would split Gd 4f and Te 5p.", "The remaining notes are on the crystal's structure and ground state.", "Nearly all the compounds of Fr from which the hull is built are copies of like elements' compounds, so a missing competing phase is likelier than usual.", "The gap in r²SCAN+rVV10 is typically 20 to 30% too narrow, by our tests.", "With spin–orbit coupling a gap in r²SCAN+rVV10 is usually too narrow, so it needn't be nearer the real one than the gap without.", "r²SCAN+rVV10 can choose the wrong magnetic order, or give one to a crystal that really has none."], "caution": "The crystal's structure or ground state is in some doubt; see the notes after the results.", "structure": {"cell": {"a": 4.527, "b": 17.049, "c": 11.861}, "sites": [["Fr", "4c", 0, 0.2529, 0.25], ["Gd", "4a", 0, 0, 0], ["Cd", "4c", 0, 0.541, 0.25], ["Te", "4c", 0, 0.938, 0.25], ["Te", "8f", 0, 0.3767, 0.5464]], "relaxed_in": "r²SCAN+rVV10", "starting_structure": "a guess, made by putting other elements into another crystal's structure, with its cell estimated from like compounds, by learned potentials and a fit to DFT's volumes"}, "values": {"filled_shells": {"Gd 5d": {"electrons_per_atom": 1.9, "centre_eV": null, "lower_mark_eV": null, "upper_mark_eV": -1.1}, "Gd 4f": {"electrons_per_atom": 7.1, "centre_eV": -5.18, "lower_mark_eV": -5.2, "upper_mark_eV": -5.1}, "Cd 4d": {"electrons_per_atom": 10.0, "centre_eV": -8.46, "lower_mark_eV": -8.9, "upper_mark_eV": -8.3}, "Te 5s": {"electrons_per_atom": 1.8, "centre_eV": -10.39, "lower_mark_eV": -11.0, "upper_mark_eV": -7.8}, "Te 5p": {"electrons_per_atom": 4.8, "centre_eV": -1.69, "lower_mark_eV": -3.4, "upper_mark_eV": -0.6}}, "shares_within_0.3_eV_of_the_valence_band_top_percent": {"Te 5p": 91, "Gd 4f": 3, "Gd 5d": 2, "Cd 4d": 1, "the rest": 2}, "shares_within_0.3_eV_of_the_conduction_band_bottom_percent": {"Gd 4f": 93, "Gd 5d": 3, "Te 5p": 1, "the rest": 2}, "shares_of_the_highest_filled_state_percent": {"Te 5p": 93, "Gd 4f": 5, "Cd 4d": 1, "the rest": 1}, "shares_of_the_lowest_empty_state_percent": {"Gd 4f": 87, "Gd 5d": 8, "Te 5p": 1, "the rest": 4}}, "ground_state": {"method": "r²SCAN+rVV10", "program": "our DFT code", "energy_above_hull_meV_per_atom": 0, "magnetic_order": "antiferromagnetic"}, "notes_on_the_results": {"notes": ["Part of Gd 5d lies far down, among the s bands, which pull its lower mark down to −9.2 eV, and can pull its centre too, which comes out at −2.59 eV, so neither is given as a value.", "The remaining notes are on the crystal's structure and ground state.", "The ground state's band edges weren't searched for again with spin–orbit coupling, so its gap with that may be too wide."]}, "run_times": {"this_property": ["Our DFT code, r²SCAN+rVV10 single point with density of states (24 atoms, 3×3×3 k-mesh, 245-point k-mesh for the density of states, spin-polarised): 7.6 min on 16 vCPUs (Intel Xeon)."]}}